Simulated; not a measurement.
{"formula": "CdSnP2", "space_group": "I-42d", "property": "point defect", "of": {"defect": "O on P's site"}, "method": {"name": "HSE06 supercell at one k-point, with the atoms held where r²SCAN+rVV10 left them after a search in PBEsol, and corrected for its size", "program": "VASP 6.6.1, with our DFT code for the band gap and the permittivities, and pydefect 0.10.1 for the correction", "known_error": "Twenty donors' levels were 0.13 eV from measured ones on average, but the eight deeper than 0.1 eV were 0.3 off and the worst 1.2."}, "notes": ["Charges from +1 to −1 were calculated, in a supercell of 48 atoms whose images lie 11.0 Å apart. There, at one mean-value k-point, away from Γ, VASP relaxed nine defect structures with PBEsol, and then, with r²SCAN+rVV10, the best at each charge that the defect held. A relaxation stops, often at its first step in the second functional, once it is predicted to gain under 4 meV more in the first or 8 meV in the second, and that gain is counted. One that runs out of steps may have up to 50 meV left. The size correction (after Kumagai and Oba) uses a static permittivity of 13.2 to 13.4 by axis.", "VASP then ran HSE06 on four of the defect's structures and on the perfect cell, with the atoms held. Those are the states that were stable in r²SCAN or might become so, and the hybrid hasn't tested any other charge. The valence-band top is the perfect cell's highest level, moved by r²SCAN's step from its k-point to the true top, and the gap of 1.2 eV is HSE06's by our DFT code. These values leave out spin–orbit coupling, which hardly changes the ground state's gap.", "Only the nearest neighbours are listed, so longer bonds may be left out."], "caution": "Some of these results are doubtful; see the notes after them.", "structure": {"cell": {"a": 5.91, "c": 11.553}, "sites": [["Cd", "4a", 0, 0, 0], ["Sn", "4b", 0, 0, 0.5], ["P", "8d", 0.2571, 0.25, 0.125]], "relaxed_in": "r²SCAN+rVV10", "starting_structure": "a calculated one from the Materials Project"}, "values": {"host_band_gap_eV": 1.2, "stable_charges": null, "transition_levels": [{"charges": "+1/-1", "above_valence_band_eV": null, "below_conduction_band_eV": null}]}, "ground_state": {"method": "r²SCAN+rVV10", "program": "our DFT code", "energy_above_hull_meV_per_atom": 0, "magnetic_order": "none"}, "notes_on_the_results": {"notes": ["As the Fermi level rises through the gap, the defect's charge seems to go from +1 to −1. (+1/−1) isn't settled: at a charge of 0, the study in r²SCAN, with self-interaction taken out, traps its electron, and the hybrid binds it less than that study does, and by under 0.6 eV if at all, on a structure from that study. Whatever that state's energy, the charges +1 and −1 cross 0.99 eV above the valence-band top and 0.22 eV below the conduction-band bottom, so the donor level is at least that deep. The charge of −1 may not be stable at all, since the state at a charge of 0 may lie lower.", "Counting from the valence-band top, the study from r²SCAN+rVV10's energies, in the same gap, has (+1/0) at 0.79 eV; (0/−1) unsettled at 0.87 eV. That study's energy at a charge of 0 isn't plain r²SCAN's, whose self-interaction tends to spread a carrier. The trapped electron's energy is taken from its orbital, as calculated in the same structure without that carrier. Not all of that study's levels are settled.", "At a charge of +1, it has 2 Sn at 2.07 Å, where P had 2 Sn at 2.52 Å and 2 Cd at 2.56 Å, and lies 0.5 Å off the site. At a charge of −1, it has 1 Sn at 2.02 Å and 2 Cd at 2.30 Å, where P had 2 Sn at 2.52 Å and 2 Cd at 2.56 Å, and lies 0.7 Å off the site.", "With self-interaction taken out, the study in r²SCAN traps an electron 0.41 eV from the conduction-band bottom, at a charge of 0. Methods can differ by half an eV or more on such a carrier, even on one structure.", "These further numbers aren't settled. A state at a charge of 0 isn't counted, since a carrier is bound less than in r²SCAN with its self-interaction taken out. If it is counted, then by HSE06's own states, at +1, 0 and −1, the metastable (+1/0) lies 0.12 eV below the conduction-band bottom.", "The remaining notes are on the crystal's structure and ground state.", "At its size, the gap in r²SCAN+rVV10 is typically 20 to 40% too narrow, by our tests, and can be under half the real one."]}, "run_times": {"this_property": ["Our DFT code, r²SCAN single point, 2 runs (8 atoms): 8 s (75 k-points) and 13 s (200 k-points) on 4 vCPUs (AMD EPYC).", "Our DFT code, r²SCAN single point with band energies, 3 runs (8 atoms): from 8 s (5×5×5 k-mesh, bands at 4 k-points) to 20 s (147 k-points, bands at 70 k-points) on 4 vCPUs (AMD EPYC), summing to 37 s.", "Our DFT code, HSE06 single point (8 atoms, 75 k-points): 27 s on 16 vCPUs (AMD EPYC).", "Our DFT code, r²SCAN DFPT Γ-point phonons, permittivity and Born charges with their ground state (8 atoms, 147 k-points, 147-point k-mesh for the density and further k-points of its own for the field's response): 46 s on 16 vCPUs (AMD EPYC).", "pydefect, finite-size charge corrections, 13 runs: 1 to 3 s each on 4 vCPUs (AMD EPYC), summing to 28 s.", "Its runs, timed or not, include those on the perfect crystal, and the semilocal search for the defect's structures."]}}